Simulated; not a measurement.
{"formula": "Ag3MoO3F3", "space_group": "R3", "property": "piezoelectric response", "method": {"name": "r²SCAN, from the Berry phases and stresses of strained cells, the Born charges and the vibrations at Γ, at 0 K", "program": "dft", "known_error": "In our tests of r²SCAN on three crystals like wurtzite, d₃₃ was 2 to 20% from the measured one, and a soft crystal's coefficients, or those whose electrons' and atoms' parts largely cancel, can be much further off."}, "notes": ["The coefficients are the independent ones of one domain, in Voigt's notation, with x along a and y in the plane of a and b. e is for a held strain, and d for a free crystal. Both change sign in the inverted crystal.", "The remaining notes are on the crystal's structure and ground state.", "r²SCAN puts Cu's and Ag's filled d levels too high, so such a compound's gap is typically 0.8 to 1.5 eV too narrow, and can close."], "caution": "Some of these results are doubtful; see the notes after them.", "structure": {"cell": {"a": 5.918, "c": 13.725}, "sites": [["Ag", "3a", 0, 0, 0], ["Ag", "3a", 0, 0, 0.2258], ["Ag", "3a", 0, 0, 0.4858], ["Mo", "3a", 0, 0, 0.7522], ["O", "9b", 0.0285, 0.2842, 0.8062], ["F", "9b", 0.0928, 0.6929, 0.313]], "relaxed_in": "r²SCAN", "starting_structure": "a calculated one from the Open Quantum Materials Database"}, "values": {"largest_longitudinal_e_C_per_m2": 0.27, "largest_longitudinal_d_pC_per_N": 11.8, "largest_shear_d_pC_per_N": null, "size_of_hydrostatic_d_pC_per_N": 3.0, "largest_longitudinal_g_mV_m_per_N": 77.5, "largest_thickness_coupling_k2_percent": 0.6, "largest_shear_thickness_coupling_k2_percent": null, "largest_clamped_film_e31f_C_per_m2": 0.47, "largest_harvesting_figure_GPa": 1.3, "e_C_per_m2": {"e11": 0.02, "e14": 0.14, "e15": -0.19, "e22": -0.07, "e31": -0.29, "e33": 0.19}, "d_pC_per_N": null, "elastic_constants_GPa": {"C11": 111, "C12": 86.5, "C13": 48.8, "C33": 52.7, "C44": 9.5, "C14": -1.7, "C15": -4.0}}, "ground_state": {"method": "r²SCAN", "program": "dft", "energy_above_hull_meV_per_atom": 0, "magnetic_order": "none"}, "notes_on_the_results": {"notes": ["Strain coefficients, for a free crystal, as calculated but too unsure to count: d₁₁ = −1.9, d₁₄ = 15.1, d₁₅ = −21.6, d₂₂ = 1.2, d₃₁ = −4.4 and d₃₃ = 11.8 pC/N.", "The longitudinal e is largest in size along (x, y, z) = (0.07, 0.88, 0.47), at −0.27 C/m². Of that, −0.08 comes from the electrons with the atoms held, and −0.19 from the atoms' shifts, to which the vibration at 50 cm⁻¹ (38% Ag, 36% O and 24% F, by kinetic energy) gives −0.17.", "A plate's most nearly longitudinal thickness vibration has a coupling k² of up to 0.6%, with the plate's normal along (x, y, z) = (0.00, 0.84, 0.55). Along it, the static permittivity with the cell held is 14.6, and the stiffness against stretching is 89 GPa. A shear thickness vibration's k² is too unsure to count as a result, since a small error in the forces would change it by more than a quarter.", "In a film that its substrate holds in the plane, the transverse coefficient e₃₁,f, which is the charge on its faces for a stretch in the plane, is up to 0.47 C/m² in size, with the film's normal along (x, y, z) = (−0.04, 0.00, 1.00). With that normal, e₃₁,f is −0.47 C/m² for a stretch along (x, y, z) = (−0.19, 0.98, −0.01), against −0.45 for one across that. Of the −0.47, −0.18 comes from the electrons with the atoms held, and −0.29 from the atoms' shifts, to which the vibration at 86 cm⁻¹ (57% Ag, 15% Mo, 15% F and 13% O, by kinetic energy) gives −0.60. The harvesting figure e₃₁,f²/ε is up to 1.3 GPa, with the normal along (x, y, z) = (−0.04, 0.00, 1.00), where the film's relative permittivity is 19.8.", "The strain coefficients d are too unsure to count one by one, since together they would change by more than a quarter with C₁₁, C₂₂, … C₆₆ each 1 GPa stiffer and the vibrations stiffer by their likely error. Most of that change comes from the vibrations, the lowest of which is at 35 cm⁻¹. So stiffened, the largest shear coefficient would be 15.5 pC/N. The largest longitudinal d is less sensitive, and is 11.8 pC/N in size, with the field along c. A plate's largest voltage coefficient g is less sensitive, and is 77.5 mV m/N in size, with the field along (x, y, z) = (0.89, 0.18, 0.41). The hydrostatic coefficient, which is the polarisation that an equal pressure on all sides gives, is less sensitive, and is 3.0 pC/N in size. For a field along the polar axis, in whichever sense gives the larger result, the least of the three principal strain coefficients is −4.4 pC/N.", "Those oversensitive figures came out as follows: the shear k² 3.5% and the largest shear coefficient 22.1 pC/N."]}, "run_times": {"this_property": ["r²SCAN DFPT Γ-point phonons, permittivity and Born charges with their ground state (10 atoms, 5×5×5 k-mesh, further k-points of its own for the field's response): 29 s on 16 vCPUs (AMD EPYC).", "r²SCAN single point with Berry-phase polarisation, 5 runs (10 atoms, 5×5×5 k-mesh): 10 to 17 s each on 4 vCPUs (AMD EPYC), summing to 71 s.", "Together these used 12 vCPU-minutes."]}}